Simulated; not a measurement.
{"formula": "NbSbO4", "space_group": "Pna2_1", "property": "point defect", "of": {"defect": "W on Nb's site"}, "method": {"name": "DD-RSH-CAM supercell at one k-point, with the atoms held where r²SCAN left them after a search in PBEsol, and corrected for its size", "program": "VASP 6.6.1, with our DFT code for the band gap and the permittivities, and pydefect 0.10.1 for the correction", "known_error": "Seventeen donors' levels were 0.19 eV from measured ones on average, but the six deeper than 0.1 eV were 0.4 off and the worst 1.7."}, "notes": ["Charges from +1 to −1 were calculated, in a supercell of 96 atoms whose images lie 11.1 Å apart. There, at one mean-value k-point, away from Γ, VASP relaxed eleven defect structures with PBEsol, and then, with r²SCAN, the best at each charge that the defect held. A relaxation stops, often at its first step in the second functional, once it is predicted to gain under 4 meV more in the first or 8 meV in the second, and that gain is counted. One that runs out of steps may have up to 50 meV left. The size correction (after Kumagai and Oba) uses a static permittivity of 28 to 127 by axis.", "Where W has a partly filled d or f shell, its levels are less sure, since its structures and spins come from semilocal functionals, and a hybrid too can misplace such a shell.", "Each charge's spin was chosen at a k-point that splits degenerate levels, and in PBEsol unless another came close there, so a higher one may be the true one. Only the nearest neighbours are listed, so longer bonds may be left out.", "The remaining notes are on the crystal's structure and ground state.", "The gap in r²SCAN is typically 20 to 30% too narrow, by our tests."], "caution": "Some of these results are doubtful; see the notes after them.", "values": {"host_band_gap_eV": 4.3, "stable_charges": [1, 0, -1], "transition_levels": [{"charges": "+1/0", "above_valence_band_eV": 3.02, "below_conduction_band_eV": 1.28}, {"charges": "0/-1", "above_valence_band_eV": 3.58, "below_conduction_band_eV": 0.72}]}, "structure": {"cell": {"a": 5.567, "b": 4.93, "c": 11.915}, "sites": [["Nb", "4a", 0.1066, 0.014, 0], ["Sb", "4a", 0.0405, 0.4521, 0.253], ["O", "4a", 0.0768, 0.7025, 0.4361], ["O", "4a", 0.138, 0.2188, 0.5373], ["O", "4a", 0.1474, 0.8343, 0.8359], ["O", "4a", 0.1729, 0.1667, 0.1462]], "relaxed_in": "r²SCAN", "starting_structure": "a measured one from the Crystallography Open Database"}, "ground_state": {"method": "r²SCAN", "program": "our DFT code", "energy_above_hull_meV_per_atom": 0, "magnetic_order": "none"}, "notes_on_the_results": {"notes": ["VASP then ran DD-RSH-CAM on three of the defect's structures and on the perfect cell, with the atoms held. Those are the states that were stable in r²SCAN or might become so, with any other spin that lay lowest in PBEsol but that neither of the two could hold, and the hybrid hasn't tested any other charge. The valence-band top is the perfect cell's highest level, moved by r²SCAN's step from its k-point to the true top, and the gap of 4.3 eV is DD-RSH-CAM's by our DFT code. These values leave out spin–orbit coupling, which narrows the ground state's gap by 0.02 eV. DD-RSH-CAM's share of exact exchange falls from 100% at short range to 18% at long range, which is the inverse of the crystal's electronic permittivity, and is half way between at 0.4 Å. Where a band edge is made of d levels whose shell isn't full, DD-RSH-CAM's gap can be far too wide: by 1 to 3 eV in the monoxides from MnO to NiO (Liu et al., 2020, J. Phys.: Condens. Matter 32, 015502). In our tests it is 0.7 eV too wide in TiO₂, whose shell is empty, and in LiCoO₂, whose cobalt has no moment, it is 6.5 eV where HSE06 gives 4.2.", "As the Fermi level rises through the gap, the defect's charge goes from +1 to 0, then −1. (+1/0) lies 3.02 eV above the valence-band top and 1.28 eV below the conduction-band bottom. (0/−1) lies 3.58 eV above the valence-band top and 0.72 eV below the conduction-band bottom.", "Counting from the valence-band top, the study from r²SCAN's energies, in HSE06's gap of 3.7 eV, has (+1/0) at 2.90 eV; (0/−1) at 3.11 eV. That puts (+1/0) 0.82 eV and (0/−1) 0.61 eV below HSE06's conduction-band bottom. Not all of that study's levels are settled.", "At a charge of +1, it has 6 O at 1.80 to 2.11 Å, where Nb had 6 O at 1.84 to 2.16 Å. At a charge of 0, with one unpaired electron and 69% of the atoms' spin on one W, it has 6 O at 1.79 to 2.12 Å, where Nb had 6 O at 1.84 to 2.16 Å. At a charge of −1, with two unpaired electrons and 45% of the atoms' spin on one W, it has 6 O at 1.84 to 2.12 Å, where Nb had 6 O at 1.84 to 2.16 Å.", "At a charge of −1, DD-RSH-CAM leaves a force of 1.5 eV/Å, net of any in the perfect cell, on an atom, so that state might gain up to some tenths of an eV by relaxing."]}, "run_times": {"this_property": ["Our DFT code, r²SCAN DFPT permittivity and Born charges with their ground state (24 atoms, 24 k-points, further k-points of its own for the field's response): 39 s on 16 vCPUs (AMD EPYC).", "Our DFT code, RPA@r²SCAN dielectric matrix at one q-point with its ground state (24 atoms, 4 k-points, 1,364 empty bands, 150 eV screening cutoff): 2.0 min on 16 vCPUs (AMD EPYC).", "Our DFT code, DD-RSH-CAM single point (24 atoms, 24 k-points): 1.8 min on 16 vCPUs (AMD EPYC).", "Our DFT code, DD-RSH-CAM's screened stand-in single point with band energies (24 atoms, 24 k-points, bands at 1 k-point): 1.9 min on 16 vCPUs (AMD EPYC).", "Our DFT code, r²SCAN single point (24 atoms, 24 k-points): 15 s on 4 vCPUs (AMD EPYC).", "Our DFT code, HSE06 single point (24 atoms, 24 k-points): 84 s on 16 vCPUs (AMD EPYC).", "Our DFT code, HSE06 single point with band energies (24 atoms, 24 k-points, bands at 1 k-point): 95 s on 16 vCPUs (AMD EPYC).", "Our DFT code, r²SCAN single point with band energies (24 atoms, 64 k-points, bands at 4 k-points): 27 s on 4 vCPUs (AMD EPYC).", "Our DFT code, r²SCAN DFPT Γ-point phonons, permittivity and Born charges with their ground state (24 atoms, 24 k-points, further k-points of its own for the field's response): 3.2 min on 16 vCPUs (Intel Xeon).", "Our DFT code, r²SCAN DFPT Γ-point phonons with their ground state (24 atoms, 120 k-points): 7.3 min on 16 vCPUs (Intel Xeon).", "pydefect, finite-size charge corrections, 13 runs: 2 to 3 s each on 4 vCPUs (AMD EPYC), summing to 31 s.", "Its runs, timed or not, include those on the perfect crystal, and the semilocal search for the defect's structures."]}}